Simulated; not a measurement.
{"property": "capture of carriers at a defect's level", "host": "germanium", "formula": "Ge", "space_group": "Fd-3m", "defect": "Si on a site of Ge next to a vacancy of Ge", "symbol": "Si_Ge–v_Ge", "level": "(-2/-3)", "series": ["Capture at the levels of Si_Ge–v_Ge in germanium", "Capture at the (-2/-3) level of Si_Ge in germanium, alone and with a neighbouring defect", "Capture at the (-2/-3) level of v_Ge in germanium, alone and with a neighbouring defect"], "method": "Every value is calculated by DFT, and not measured, in our plane-wave PAW DFT code. Each is under its method's name: the screened hybrid HSE06; DD-r²SCAN, which is r²SCAN with a share of 1/ε∞ = 0.065 of unscreened exact exchange; the middle-range hybrid HISS; or plain r²SCAN, whose gap is too narrow. The cell has 216 sites, on the measured lattice (at 298 K, doi:10.1107/S0021889875010965), with a shifted 2×2×2 k-mesh and smooth cutoffs centred on 360 eV (HSE06 and HISS) and 390 eV (DD-r²SCAN and r²SCAN). The defect's runs and the band edges take large frozen cores for Ge. Each charge's start came from a search of many sites, shapes and spins in r²SCAN and HSE06, on an earlier build. HSE06 relaxed those starts. To find two states that a downhill path joins, one charge's structure is then given the other charge and relaxed. Each method relaxed both states at those spins, and followed each along the line through the minima, with closed shells kept unpolarised. Lower electronic states were searched for at both minima's structures, and not at the other points. The points take a looser SCF tolerance than the default, which moved a test's energy by under 0.2 meV. Where the carrier leaves its orbital on the defect, the difference of the two curves is extended as a straight line. Levels have Kumagai and Oba's correction (Phys. Rev. B 89, 195205), and count from that method's own band edges. Cross-sections follow Alkauskas, Yan and Van de Walle (Phys. Rev. B 90, 075202), on each method's anharmonic curves. All take HSE06's electron–phonon coupling with the bands within 26 meV of the edge, uncorrected for the cell's charge, and a point charge's Sommerfeld factor at HSE06's harmonic mean mass. That analysis is by our own code. There is no spin–orbit coupling, dispersion term, vibrational entropy or narrowing of the gap by vibrations.", "lab_check": {"result": "This kind missed most of the marks that were set before it was compared with measurements. Only its levels passed. The figures are HSE06's, mostly for Si, Ge and GaN, and no gate oxide or silicon nitride was checked.", "levels": "Passed in HSE06 and DD-r²SCAN, and missed in the other two. 55 of 57 were found, and missed by 0.13 eV on average (10% of the gap), and by up to 0.67. DD-r²SCAN's missed by 0.13, HISS's by 0.18 and r²SCAN's by 0.28. Differences within a host missed by 0.14 eV, which is 90% of their mean size, though those over 0.2 eV had the right sign in 93% of pairs. The only three in oxides (Ga₂O₃ and ZnO) were all about 0.4 eV too shallow (34 to 71% of their depth). HSE06's gaps of GaN and AlN are 8% too narrow, and the other hybrids' 5 to 16% too wide. Oxides' gaps may be further off.", "relaxation_energies": "Missed. 20 were too large by 0.17 eV on average (53% of the measured mean), as an offset and not a factor, and the other hybrids' were larger still. In GaN about 0.07 eV of that comes from how the measured ones are defined. Changes within a host were good to 28%, and those over 0.1 eV had the right sign in 96% of pairs. Ten phonon energies were 37% too low, largely as they leave out the ions beyond the cell.", "light": "Missed. All 16 energies were too low, by 0.45 eV on average (17%; DD-r²SCAN's missed by 12% and HISS's by 11%) and by up to 1.3 in ZnO, though changes over 0.2 eV within a host all had the right sign. Ten widths in GaN were within 11% on average, but their order was unreliable.", "cross_sections": "Missed badly. 30 of 44 got a value. The 16 that release under three times their relaxation energy were off by a median factor of 10, and by up to 10⁵. The other 14 were off by a median factor of about 6,000, and by up to 10¹⁰ or more, nearly all too low, as were all 7 at attractive centres.", "barriers": "Missed. The cross-sections' own had a value for only 11, which missed by 0.02 eV on average, or as much as their size. Of the 16 classical barriers on the curves, 8 were under 0.1 eV, and the rest were 0.12 to 2.3 eV. So a high barrier or a small cross-section here doesn't show that the real capture is slow."}, "known_error": "A random sample, of 69 levels of 25 defects, was repeated in HSE06 in a cell about twice as large, at one k-point. In gaps over 2 eV the levels moved by 0.3% of the gap on average, the relaxation energies by 1.5% of their mean and the barriers by 5% of theirs. In narrower gaps those were 1.3%, 7% and 27%, the last mostly in a few cases. Cross-sections typically moved under twofold, but at worst by over 10⁵ (in Ge). By the later, fuller set of those repeats, about one in nine distances between the minima, and one in seven Huang–Rhys factors, moved by 10% or more. Searching 26 crossings in all coordinates changed their barriers by about 20% of their mean, and lowered 5 by over 0.1 eV. In a small cell, VASP's HSE06 repeated 172 sums of the two relaxation energies to 0.3% of their mean in the wider gaps, and to 0.5% in the narrower. In one more it ended in another electronic state, and was 55% higher. A barrier that rests on an extended curve is rough. Searching 61 defects again, with three times the random moves, found a lower state at 7 of their 183 stable charges (4%).", "definitions": "Q is the mass-weighted distance along the straight line from the higher charge's minimum (x = 0) to the lower's (x = 1). A charge's relaxation energy is its energy at the other's structure above its own minimum. Its phonon energy is from the cell's curvature along Q about that minimum, and its Huang–Rhys factor counts the phonons in its relaxation. A barrier on the curves is the least classical energy at which the two states meet, with the carrier at its band's edge. Tunnelling or a crossing off the line can make a real activation energy far lower, and a repulsive centre's field adds to it. Marcus's is (released − λ)²/4λ, for the mean relaxation energy λ, where the two are within twofold. A capture is inverted if it releases more than the final charge's relaxation energy. Light's energies are vertical ones, between the level and that band's edge. They're given where they lie in the gap and both charges keep the carrier on the defect, and don't show that it glows. A width is at half height, for a Gaussian. It takes one vibration along the line for all those in the cell, and so is narrower than they would give wherever soft and stiff ones both take part. A cross-section is for direct capture by many phonons alone, into one final structure, and is the coefficient over √(3kT/m), with the density-of-states mass. It leaves out capture through excited or hydrogen-like states, other vibrations, Auger capture and light, so a real one can be far larger. The carrier is taken to be in its band, though many oxides trap holes by themselves. A host's atom between the sites, with an empty site beside it, has sometimes just swung aside by about 1 Å, with its bonds whole. A small v is a vacancy.", "notes_with_values_in_HSE06_unless_they_name_another_method": ["Some of these results are doubtful; see the notes after them."], "band_gap_eV": {"HSE06": 0.79, "DD-r²SCAN": 0.7, "HISS": 1.06, "r²SCAN": 0.45}, "level_above_valence_band_eV": {"HSE06": 0.56, "DD-r²SCAN": 0.55, "HISS": 0.78}, "distance_between_the_minima_u½Å": {"HSE06": 2.38, "DD-r²SCAN": 2.18, "HISS": 2.72}, "longest_move_of_an_atom_Å": {"HSE06": 0.13, "DD-r²SCAN": 0.13, "HISS": 0.14}, "states": [{"charge": -2, "net_spin_μB": 2, "structure_in_HSE06": "One Si lies 0.33 Å from a 4-fold site of Ge, with 3 Ge at 2.43 to 2.46 Å. A 4-fold site of Ge is empty, 2.13 Å from the Si.", "relaxation_energy_eV": {"HSE06": 0.06, "DD-r²SCAN": 0.05, "HISS": 0.1}, "phonon_energy_meV": {"HSE06": 10, "DD-r²SCAN": 10, "HISS": 12}, "Huang_Rhys_factor": {"HSE06": 5.7, "DD-r²SCAN": 5.0, "HISS": 8.6}}, {"charge": -3, "net_spin_μB": 1, "structure_in_HSE06": "One Si lies 0.41 Å from a 4-fold site of Ge, with 3 Ge at 2.43 to 2.46 Å. A 4-fold site of Ge is empty, 2.05 Å from the Si.", "relaxation_energy_eV": {"HSE06": 0.08, "DD-r²SCAN": 0.07, "HISS": 0.13}, "phonon_energy_meV": {"HSE06": 11, "DD-r²SCAN": 11, "HISS": 12}, "Huang_Rhys_factor": {"HSE06": 7.0, "DD-r²SCAN": 6.1, "HISS": 11.0}}], "electron_capture": {"reaction": "Si_Ge–v_Ge(-2) + e⁻ → Si_Ge–v_Ge(-3)", "centre": "repulsive", "energy_released_eV": {"HSE06": 0.23, "DD-r²SCAN": 0.15, "HISS": 0.28}, "barrier_rests_on_an_extended_curve_in": "HSE06 and DD-r²SCAN", "barrier_on_the_curves_eV": {"HSE06": 0.11, "DD-r²SCAN": 0.03, "HISS": 0.04}, "Marcus's_barrier_eV": {"HSE06": 0.1, "DD-r²SCAN": 0.04, "HISS": 0.06}, "emitted_light_eV": {"HSE06": 0.15, "DD-r²SCAN": 0.08, "HISS": 0.15}, "its_width_at_0_K_eV": {"HSE06": 0.06, "DD-r²SCAN": 0.06, "HISS": 0.1}, "absorbed_light_that_frees_the_carrier_eV": {"HSE06": 0.28, "DD-r²SCAN": 0.2, "HISS": 0.38}, "doubts_on_the_cross_section": "In HSE06 the capture releases over three times its relaxation energy, where one vibration gives far too little, and other routes usually take over.", "direct_multiphonon_cross_section_at_300_K_cm²": {"HSE06": 4.8e-18, "DD-r²SCAN": 4.5e-17}, "its_range_among_the_hybrids_in_decades": 1.0, "in_HSE06": {"coupling_eV_per_u½Å": 0.0049, "coupling_taken_at": "Si_Ge–v_Ge(-3)", "Sommerfeld_factor_at_300_K": 0.033, "coefficient_at_300_K_cm³_per_s": 1.2e-10, "cross_section_cm²": {"150 K": 1.4e-19, "450 K": 2.1e-17}, "its_activation_energy_near_300_K_eV": 0.11}}, "hole_capture": {"reaction": "Si_Ge–v_Ge(-3) + h⁺ → Si_Ge–v_Ge(-2)", "centre": "attractive", "energy_released_eV": {"HSE06": 0.56, "DD-r²SCAN": 0.55, "HISS": 0.78}, "barrier_on_the_curves_eV": {"HSE06": "not found, as the level stops moving", "DD-r²SCAN": "not found, as the level stops moving", "HISS": "not found, as the level stops moving"}, "Marcus's_barrier_eV": {"HSE06": 0.94, "DD-r²SCAN": 1.04, "HISS": 0.95}, "emitted_light_eV": {"HSE06": 0.51, "DD-r²SCAN": 0.5, "HISS": 0.68}, "its_width_at_0_K_eV": {"HSE06": 0.04, "DD-r²SCAN": 0.04, "HISS": 0.05}, "absorbed_light_that_frees_the_carrier_eV": {"HSE06": 0.64, "DD-r²SCAN": 0.62, "HISS": 0.92}, "no_cross_section": "The curves give none."}, "agreement_between_methods": {"the_level_lies": {"in the gap's upper half": "HSE06, DD-r²SCAN and HISS"}, "the_electron's_capture_is": {"inverted": "HSE06, DD-r²SCAN and HISS"}, "the_hole's_capture_is": {"inverted": "HSE06, DD-r²SCAN and HISS"}, "range_of_λ_among_the_hybrids_as_percent_of_its_mean": 72}, "atoms_in_HSE06": {"orbital_that_takes_the_carrier": "By Löwdin's projections at x = 0.5 and one k-point, which can make like atoms differ, it has 20% on Ge2 (mostly p) and 5% on Ge1 (mostly p), and 27% on the half of the atoms that is furthest from the defect.", "bonds_and_near_distances_that_change_most_Å_from_-2_to_-3": ["Ge3–Si1 3.406 → 3.190", "Ge1–Ge2 3.278 → 3.182", "Ge2–Si1 3.406 → 3.319", "Ge3–Ge9 2.504 → 2.547", "Ge5–Si1 2.428 → 2.456", "Ge7–Ge10 2.480 → 2.459", "Ge11–Ge8 2.480 → 2.460", "Ge7–Ge2 2.533 → 2.513", "Ge3–Ge8 2.533 → 2.514"], "shortest_distances_between_a_vacancy's_neighbours_Å": ["Ge–Ge 3.18 → 3.19 (4.00 in the perfect crystal)", "Ge–Si 3.24 → 3.16 (4.00 in the perfect crystal)", "Ge–Ge 3.28 → 3.18 (4.00 in the perfect crystal)", "Ge–Ge 3.28 → 3.23 (4.00 in the perfect crystal)", "Ge–Si 3.41 → 3.19 (4.00 in the perfect crystal)", "Ge–Si 3.41 → 3.32 (4.00 in the perfect crystal)"], "columns": "atom | place at x = 0, in Å from the defect's middle | move to x = 1, in Å | moments at x = 0 and 1, in μB", "nearest_atoms": ["Si1 | -0.64 -0.60 -0.60 | 0.07 0.00 0.07 | 0.24 0.21", "Ge1 | -0.56 1.69 1.69 | 0.01 0.00 -0.04 | 0.14 0.07", "Ge2 | 1.85 1.72 -0.53 | -0.07 0.02 0.01 | 0.16 0.03", "Ge3 | 1.85 -0.53 1.72 | -0.11 -0.06 -0.06 | 0.16 0.05", "Ge4 | -2.12 -2.14 0.56 | 0.02 0.00 0.01 | 0.03 0.02", "Ge5 | -2.12 0.56 -2.14 | 0.05 0.00 0.05 | 0.03 0.03", "Ge6 | 0.58 -2.10 -2.10 | 0.01 0.00 0.02 | 0.04 0.04", "Ge7 | 0.69 3.32 -2.11 | 0.03 0.04 -0.02 | 0.05 0.01", "Ge8 | 0.69 -2.11 3.32 | 0.02 -0.04 0.02 | 0.05 0.01", "Ge9 | 3.41 0.56 3.35 | -0.06 -0.03 -0.06 | 0.03 0.04", "Ge10 | 2.04 4.79 -3.59 | 0.00 0.03 -0.02 | 0.03 0.00", "Ge11 | 2.04 -3.59 4.79 | 0.00 -0.02 0.02 | 0.03 0.01"]}, "curves_in_HSE06": {"columns": "x | Q in u½Å | the cell's energy in eV above its own minimum, of Si_Ge–v_Ge(-2) | of Si_Ge–v_Ge(-3). Brackets mark a point that the curve leaves out, as one charge's electrons are changing their state there or before it, and a dash one that wasn't obtained.", "points": ["-5.50 | -13.10 | 2.599 | –", "-4.10 | -9.77 | 1.405 | –", "-2.79 | -6.63 | 0.620 | –", "-1.52 | -3.61 | 0.172 | (0.366)", "0.00 | 0.00 | 0.000 | 0.076", "0.25 | 0.59 | 0.004 | 0.044", "0.50 | 1.19 | 0.015 | 0.020", "0.75 | 1.78 | 0.033 | 0.005", "1.00 | 2.38 | 0.056 | 0.000", "2.32 | 5.52 | 0.288 | 0.150", "3.61 | 8.59 | 0.829 | 0.643", "4.71 | 11.20 | 1.681 | 1.467", "5.68 | 13.51 | (2.921) | 2.690"]}, "host_crystal": {"primitive_cell_Å": ["0.0000 2.8289 -2.8289", "-2.8285 -2.8288 0.0000", "0.0000 2.8289 2.8289"], "supercell_matrix": [[3, 6, 3], [3, 0, 3], [3, 0, -3]], "nearest_image_Å": 17, "means_over_directions_in_HSE06": {"optical_permittivity": 15.36, "static_permittivity": 15.4}, "masses_of_one_band_and_valley_in_HSE06": {"electron": {"density_of_states": 0.21, "harmonic_mean": 0.12}, "hole": {"density_of_states": 0.39, "harmonic_mean": 0.077}}}, "notes_on_the_results": {"notes_with_values_in_HSE06_unless_they_name_another_method": ["Si_Ge–v_Ge(-2) has parallel spins that are shared among several atoms, which a hybrid's single determinant may favour too much.", "In the search for starts Si_Ge–v_Ge(-2) had another spin within 0.1 eV, so its spin is undecided.", "In the search for starts this pair at -2 and -3 lay above its separated parts at every Fermi level, so there it isn't bound, and would last only while they can't move.", "In HSE06, DD-r²SCAN and HISS the level stops moving along the line before it reaches the valence band. An excited state, which an extended curve may follow, or other motions could still take it there, so this doesn't show that holes are captured slowly.", "In HSE06 and DD-r²SCAN part of the carrier's orbital lies far from the defect's middle, so its values may depend on the cell's size.", "In HISS an atom ended over 0.25 Å from its start, so the values are for another structure than HSE06's.", "In HISS the carrier moves to other atoms on the way to the valence band, and the curves follow it. Its first orbital might still reach the band.", "In r²SCAN a carrier spread over the cell on relaxing, so there are no values."]}, "run_times": ["HSE06 relaxation and search for lower electronic states in our DFT code, 3 runs (215 atoms): 47 to 70 s each on one H100.", "HSE06 in our DFT code: both charges' relaxations, the points of both curves, and the searches for lower electronic states (215 atoms): 490 s on one H100.", "HSE06 relaxation of the perfect supercell, and band edges in the primitive cell, in our DFT code (216 atoms): 15 s on one H100.", "HSE06 electron–phonon couplings with the band edges in our DFT code (215 atoms): 357 s on one H100.", "DD-r²SCAN in our DFT code: both charges' relaxations, the points of both curves, and the searches for lower electronic states (215 atoms): 757 s on one H100.", "DD-r²SCAN relaxation of the perfect supercell, and band edges in the primitive cell, in our DFT code (216 atoms): 21 s on one H200.", "HISS in our DFT code: both charges' relaxations, the points of both curves, and the searches for lower electronic states (215 atoms): 591 s on one H100.", "HISS relaxation of the perfect supercell, and band edges in the primitive cell, in our DFT code (216 atoms): 36 s on one H200.", "r²SCAN in our DFT code: both charges' relaxations, the points of both curves, and the searches for lower electronic states (215 atoms): 5,373 s on 32 vCPUs (AMD EPYC 9755).", "r²SCAN relaxation of the perfect supercell, and band edges in the primitive cell, in our DFT code (216 atoms): 46 s on 32 vCPUs (AMD EPYC)."]}